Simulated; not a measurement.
{"formula": "LiSrRu2O8", "space_group": "C2/m", "property": "Mössbauer parameters", "of": {"nucleus": "99Ru"}, "method": {"name": "r²SCAN", "program": "dft", "known_error": "In our tests its isomer shifts missed 11 measured ones by 0.06 mm/s on average, of a range of 1.9."}, "notes": ["The parameters are for atoms at rest. Velocities are for the γ ray of 89.4 keV. The coupling is eQVzz, for the excited level's tabulated quadrupole moment Q of +231 mb (Stone, IAEA, INDC(NDS)-0833, 2021).", "The hyperfine field rests on the calculated magnetic order, leaves out its orbital and dipolar parts, which can be as large, and isn't given as a value. In our tests on two oxides, with parallel spins, it was 0.9 and 2.9 times the measured one.", "The isomer shift is against Ru metal, from the density at the nucleus by a straight line that is fitted to the measured shifts of 11 sites. Four of those are complex ions, which we calculated in salts of our own choice. We haven't compared this nucleus's calculated couplings with measured ones.", "The gradients are those of the magnetic state, whose order, uneven filling of the orbitals or slight distortion can give a site a gradient or an asymmetry that the structure's symmetry forbids.", "The gradient at Ru depends on how its open d shell is filled, which spin–orbit coupling, left out here, can change. In our tests on four salts of Fe with nearly degenerate d orbitals, the splittings were mostly 1.6 to 3 times too large.", "The remaining notes are on the crystal's structure and ground state.", "Without a U, r²SCAN can turn an insulating oxide or halide with moments into a metal.", "r²SCAN can give a metal moments that are too large, or that the real one lacks, and can choose the wrong order."], "caution": "The crystal's structure or ground state is in some doubt; see the notes after the results.", "values": {"sites": {"Ru": {"isomer_shift_mm_per_s": 0.61, "quadrupole_coupling_mm_per_s": -0.22, "Vzz_1e21_V_per_m2": -2.9, "asymmetry": 0.38, "Vzz_axis": "at 59° to its shortest bond (to O)", "contact_hyperfine_field_T": null}}}, "structure": {"cell": {"a": 8.332, "b": 5.833, "c": 7.346, "beta": 94.36}, "sites": [["Li", "2a", 0, 0, 0], ["Sr", "2c", 0, 0, 0.5], ["Ru", "4i", 0.3778, 0, 0.2206], ["O", "4i", 0.2429, 0, 0.0325], ["O", "4i", 0.2976, 0, 0.4351], ["O", "8j", 0.0072, 0.2478, 0.7833]], "relaxed_in": "r²SCAN", "starting_structure": "a calculated one from the Alexandria database"}, "ground_state": {"method": "r²SCAN", "program": "dft", "energy_above_hull_meV_per_atom": 96, "magnetic_order": "ferromagnetic", "kind_of_order_is_decided_in_this_method": false}, "notes_on_the_results": {"notes": ["At Ru the calculation gives a contact hyperfine field of −20.8 T, counted as positive along the crystal's net spin moment.", "By Löwdin's projections, Ru's d orbitals hold 5.91 electrons, and dxy + dx²−y² − (dxz + dyz)/2 − dz² is −0.17, with z along the axis of Vzz. These counts move charge from anions to cations, so they compare only between sites with like neighbours, and to about 0.03 electron. A positive imbalance makes Vzz more positive, but uneven p orbitals, which aren't counted, often outweigh it.", "The remaining notes are on the crystal's structure and ground state.", "The magnetic order is undecided, since the lowest states are too close to rank with confidence.", "The ground state leaves out spin–orbit coupling, which is strong on Ru, and can change or remove the moments, and with them the order and any gap."]}, "run_times": {"this_property": ["r²SCAN single point with electric field gradients, 2 runs (12 atoms, spin-polarised): 41 s (1,080 k-points) and 45 s (576 k-points) on 16 vCPUs (Intel Xeon).", "r²SCAN single point (12 atoms, 1,024 k-points, spin-polarised): 38 s on 16 vCPUs (AMD EPYC).", "Together these used 33 vCPU-minutes."]}}